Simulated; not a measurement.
{"property": "XPS core-level shifts at a defect", "host": "4H-SiC", "formula": "SiC", "space_group": "P6_3mc", "defect": "an interstitial Ir", "symbol": "Ir_i(+1)", "charge": 1, "series": ["Core-level shifts of Ir in 4H-SiC", "Core-level shifts of the host's atoms around an interstitial guest in 4H-SiC"], "method": "Every value is calculated by DFT, and not measured, in the plane-wave PAW program VASP 6.6.1. The cell has 160 sites, on a lattice from r²SCAN in our DFT code, with one mean-value k-point, a cutoff of 410 eV and the PAW files C, Ir and Si_GW. The start is the lowest state of this charge in an earlier search of many sites, shapes and spins, in r²SCAN and HSE06. Its relaxation is in the meta-GGA r²SCAN, as a closed shell. That state's bonds, charges and core levels are used to choose at most three atoms, within 5.5 Å of the defect. On that structure, r²SCAN, the screened hybrid HSE06 and the GGA PBEsol give each one's binding energy as the difference of two total energies (ΔSCF), without and with a whole core hole. Its electron leaves the cell, the valence electrons relax, and the atoms and the other core electrons are held. The hole has no spin, and there is no spin–orbit coupling. Such an energy holds a constant of the PAW file, so only its shift is given, from a reference in the same supercell. Our own code aligns each cell with the perfect one by its far atoms' core levels, and takes out the potential of a charged defect's images, as Kumagai and Oba's point charges (Phys. Rev. B 89, 195205) in the crystal's calculated static permittivity. Bader charges are from critic2, with the smooth valence density summed in the whole density's basins, so they can differ from all-electron ones. The warm-ups start from neutral atoms' density, which in a charged cell draws a harmless warning from VASP's mixer (BRMIX).", "definitions": "A positive shift is to a higher binding energy. It's that between two peaks of one sample, with one Fermi level, in the limit of few defects. A defect that moves the Fermi level also moves all the peaks together, which isn't counted. A charged defect's own potential is counted, with no screening by free carriers or by a nearby defect of the other sign. The initial-state part is from the Kohn–Sham core level in the ground state, and the screening part is the rest, which is negative where the electrons screen the hole better than at the reference. The final state is the one that an SCF with a closed shell reached, and there are no satellites, widths or intensities. Few atoms lie beside a dilute defect, so a shift doesn't show that its peak could be seen. A small v is a vacancy.", "lab_check": "This method missed its lab check, whose mark was a mean miss of 25%. On 36 shifts of a host's atom with one or two known bonds changed, r²SCAN's mean miss was 0.63 eV, or 56% of the measured shifts' mean size (59% in HSE06 and 52% in PBEsol). Of the 34 that were measured at 0.3 eV or more, it gave 33 the right sign and 1 almost no shift, but it gave the smaller shift of Si–H in silicon the wrong sign. All are lines of O, C, Si, Ge or As, so no metal's line was checked, and none was measured at a lone defect in a bulk crystal. They are of the same bond at a surface, at an interface or in a film, where its strain, screening and charge differ. Our shift was too large in 13 of the 14 where our defect was charged (mostly O–H), and too small in 15 of the 22 where it was neutral. On 6 shifts between two forms of a guest, mostly in heavily doped or implanted samples, r²SCAN's mean miss was 2.55 eV (89%), with every sign right. Most of that miss is from two shifts in SiO₂ between forms of opposite charge, which it made about 2.5 times too large.", "known_error": "In our tests in r²SCAN, a cell about twice as large moved 35 shifts at 16 charged defects by a mean 0.02 eV (1.5% of their mean size) and at most 0.08, and 12 shifts at 6 neutral ones by a mean 0.04 eV (6%) and at most 0.15, at a deep defect in silicon. A cutoff of 600 eV with harder PAW files for the light elements moved 20 shifts by a mean 0.01 eV (0.7%). Like atoms' core levels in the perfect cells differ by up to 0.04 eV, and mostly by under 0.01, so a shift of under 0.1 eV means little. Searching 47 defects again, with three times the random moves, found a state that was over 0.1 eV lower at 5 of their 154 stable charges (3%), all in oxides.", "notes": ["Ir's PAW file holds its 5s and 5p shells frozen. It wasn't tested, but in our tests on gas molecules such files made W's and Pt's 4f shifts 31 and 4% larger than all-electron ΔSCF's in PySCF.", "In our tests on a few gas molecules, the frozen core of this PAW file for Si made Si 2p shifts about 10% larger than all-electron ΔSCF's in PySCF with bonds to F or Cl, and about 20% with bonds to O."], "lines": [{"line": "Ir 4f", "atom": "Ir1", "which": "the defect's own Ir", "neighbours_in_r²SCAN": "3 C at 1.83 to 2.16 Å and 4 Si at 2.18 to 2.46 Å", "Bader_charge_in_r²SCAN_e": -0.92, "against": "the line of Ir_Si(+1) in the same crystal", "shift_eV": {"r²SCAN": -0.97, "HSE06": -1.18, "PBEsol": -0.82}, "agreement_between_methods": "The three methods agree on the sign. They span 0.36 eV, or 36% of their mean size.", "parts_in_r²SCAN_eV": {"initial_state": -1.07, "screening": 0.1}, "alignment_and_images_included_in_r²SCAN_eV": 0.11, "reference_sites_in_r²SCAN": [{"neighbours": "4 C at 1.98 to 1.99 Å", "Bader_charge_e": 0.6}]}, {"line": "C 1s", "atom": "C2", "which": "the C whose bonds the defect changes most, or one of several such, which is on or near a site of its own, 1.8 Å from the nearest part of the defect", "neighbours_in_r²SCAN": "2 Si at 1.77 to 1.85 Å and 1 Ir at 1.83 Å", "Bader_charge_in_r²SCAN_e": -1.54, "against": "the line of C on the same kind of site in the perfect crystal", "shift_eV": {"r²SCAN": 0.62, "HSE06": 0.75, "PBEsol": 0.61}, "shift_from_the_mean_line_of_all_its_sites_eV": {"r²SCAN": 0.6, "HSE06": 0.73, "PBEsol": 0.58}, "agreement_between_methods": "The three methods agree on the sign. They span 0.14 eV, or 21% of their mean size.", "parts_in_r²SCAN_eV": {"initial_state": 1.32, "screening": -0.7}, "alignment_and_images_included_in_r²SCAN_eV": 0.45, "reference_sites_in_r²SCAN": [{"is_this_atom's": true, "share": 0.5, "neighbours": "4 Si at 1.88 to 1.90 Å", "Bader_charge_e": -2.73, "shift_from_the_mean_eV": -0.03}, {"share": 0.5, "neighbours": "4 Si at 1.89 Å", "Bader_charge_e": -2.73, "shift_from_the_mean_eV": 0.03}]}, {"line": "Si 2p", "atom": "Si6", "which": "the Si whose bonds the defect changes most, or one of several such, which is on or near a site of its own, 2.2 Å from the nearest part of the defect", "neighbours_in_r²SCAN": "3 C at 1.81 to 2.00 Å and 1 Ir at 2.18 Å", "Bader_charge_in_r²SCAN_e": 2.59, "against": "the line of Si on the same kind of site in the perfect crystal", "shift_eV": {"r²SCAN": 0.36, "HSE06": 0.43, "PBEsol": 0.38}, "shift_from_the_mean_line_of_all_its_sites_eV": {"r²SCAN": 0.34, "HSE06": 0.41, "PBEsol": 0.35}, "agreement_between_methods": "The three methods agree on the sign. They span 0.07 eV, or 18% of their mean size.", "parts_in_r²SCAN_eV": {"initial_state": 0.66, "screening": -0.3}, "alignment_and_images_included_in_r²SCAN_eV": 0.45, "reference_sites_in_r²SCAN": [{"is_this_atom's": true, "share": 0.5, "neighbours": "4 C at 1.88 to 1.89 Å", "Bader_charge_e": 2.74, "shift_from_the_mean_eV": -0.02}, {"share": 0.5, "neighbours": "4 C at 1.89 to 1.90 Å", "Bader_charge_e": 2.73, "shift_from_the_mean_eV": 0.02}]}], "structure_in_r²SCAN": {"shape": "One Ir lies between the sites, with 3 C at 1.83 to 2.16 Å and 4 Si at 2.18 to 2.46 Å. Of the host's other atoms, these have drawn apart: Si–C from 1.88 to 2.69 Å and Si–C from 1.88 to 2.66 Å.", "largest_force_eV_per_Å": 0.02, "triplet_above_the_closed_shell_at_this_structure_and_k_point_eV": 1.16, "nearest_and_most_shifted_atoms": {"columns": "atom, x, y and z (Å from the defect's middle), Bader charge (e), and initial-state shift (eV; C 1s, Ir 4f and Si 2p) from its own site in the perfect crystal, or for one of the defect's own atoms from its reference", "rows": ["Ir1 0.000 0.000 0.000 -0.92 -1.07", "C2 -1.581 0.896 -0.176 -1.54 +1.32", "C3 0.428 -2.107 0.094 -2.50 +1.31", "C4 2.045 0.684 0.096 -2.51 +1.29", "Si5 0.666 1.840 0.957 +2.59 +0.64", "Si6 -1.266 -1.492 0.957 +2.59 +0.66", "Si7 -1.254 0.719 -1.990 +2.75 +0.23", "Si8 2.012 -1.162 0.810 +2.69 +0.88", "Si9 0.371 -2.005 -1.823 +2.71 +0.49", "Si10 1.926 0.677 -1.821 +2.71 +0.50", "C11 0.370 1.588 -2.460 -2.70 +0.37", "C12 -1.196 -1.117 -2.465 -2.70 +0.36", "C13 0.413 1.608 2.747 -2.74 +0.55", "C14 -1.191 -1.168 2.748 -2.74 +0.55", "C15 1.923 -1.113 -2.424 -2.73 +0.32", "Si16 0.377 -0.223 3.267 +2.73 +0.60"]}, "references": {"Ir_Si(+1)": "One Ir lies on a 4-fold site of Si, with 4 C at 1.98 to 1.99 Å. The site of Si that holds Ir is of kind 1 of 2, which has 4 C at 1.88 to 1.89 Å in the perfect crystal."}, "primitive_cell_Å": ["3.0779 0.0000 0.0000", "-1.5390 2.6655 0.0000", "0.0000 0.0000 10.0772"], "supercell_matrix": [[0, 4, 0], [2, -1, -1], [-5, -2, 0]], "nearest_image_Å": 12.3}, "run_times": ["r²SCAN relaxation in VASP, with core levels and a triplet's single point, 2 runs (160 to 161 atoms): 465 to 796 s each on 16 vCPUs (AMD EPYC).", "r²SCAN relaxation of the perfect cell in VASP, with core levels and Bader charges (160 atoms): 369 s on 16 vCPUs (AMD EPYC).", "r²SCAN single point in VASP, and its Bader charges in critic2, 3 runs (160 to 161 atoms): 185 to 228 s each on 16 vCPUs (AMD EPYC).", "r²SCAN single points without a core hole and with each, in VASP, from a semilocal warm-up, 4 runs (160 to 161 atoms): 244 to 1,481 s each on 16 vCPUs (AMD EPYC, Intel Xeon).", "HSE06 single point without a core hole, in VASP, from a semilocal warm-up, 3 runs (160 to 161 atoms): 506 to 651 s each on 16 vCPUs (AMD EPYC, Intel Xeon).", "HSE06 single point with a core hole, in VASP, from a semilocal warm-up, 8 runs (160 to 161 atoms): 397 to 959 s each on 16 vCPUs (AMD EPYC).", "PBEsol single points without a core hole and with each, in VASP, from a semilocal warm-up, 4 runs (160 to 161 atoms): 138 to 302 s each on 16 vCPUs (AMD EPYC, Intel Xeon).", "PBEsol single point without a core hole, in VASP, from a semilocal warm-up (160 atoms): 72 s on 16 vCPUs (AMD EPYC)."]}